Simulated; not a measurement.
{"material": "A free film of tetragonal (P4₂/nmc) ZrO2 with (001) faces, 6 layers of cations thick, at +1.5% biaxial strain, bare", "series": ["A free film of tetragonal (P4₂/nmc) ZrO2 with (001) faces, 6 layers of cations thick, bare. What changes is the strain.", "A free film of a compound in the phase tetragonal (P4₂/nmc) with (001) faces, 6 layers of cations thick, at +1.5% biaxial strain, bare. What changes is the compound.", "A free film of ZrO2 with faces that come from the fluorite cube's {100}, 6 layers of cations thick, at +1.5% biaxial strain, bare. What changes is the phase and its face."], "method": "Plane-wave PAW DFT in VASP 6.6.1, with static nuclei and a 600 eV cutoff, on a neutral periodic film of Zr12O24 with 14 Å of vacuum and a dipole correction. It was cut from the crystal's r²SCAN+rVV10 structure (indexed on a cell of 3.595, 3.595 and 5.204 Å at 90.0°, 90.0° and 90.0°), with a face of 5.160 × 5.160 Å at 90.0°. Energies are on a 2×2 k-mesh that is shifted off Γ. Levels are on a 2×2 one with Γ, which can miss a band's edge, and so are HSE06's energies, as differences from r²SCAN+rVV10's. One-shot HSE06 is HSE06's energy and levels on r²SCAN+rVV10's orbitals, without self-consistency. There is no vibrational energy, substrate or electrode. The learned potential PET-MAD, with an electrostatic term of ours, relaxed 182 arrangements of a face on 1 cut between the layers of cations, with the inside held, and then 22 whole films. It also relaxed 5 starts made from the forms that like films take at another thickness or strain, in a smaller cell or in a like compound. With steps from PET-MAD, r²SCAN+rVV10 relaxed 2 structures, and this is the lowest that keeps the phase. The others ended -0.44 eV from it. No larger cell was searched, and no other phase unless this film or a like one fell into it. Every atom was free, with no symmetry. The other functionals' values are single points on that structure and on its crystal's. By our own marks, a film keeps its phase if at most a twentieth of its middle layers' bonds break, as few are new, and as vectors they lie within 0.3 Å of the crystal's on average, and keep 40% of the differences between their lengths. A bond that moves by over 1.2 Å counts as broken.", "known_errors": ["r²SCAN+rVV10's bare surface energies, as means over Wulff shapes, against 17 measured on oxides, nearly all by calorimetry on powders: 28% off on average (our mark is 25%), and 7 are too large in size; the changes between them are 79% off (mark 50%), and 37 of 49 go the right way. This missed our marks. The measurements disagree too: monoclinic ZrO2 has 3.45 J/m² by its heat of solution (Radha et al., 2009), and 1.93 by that of adsorbing water (Drazin and Castro, 2015).", "r²SCAN+rVV10's shifts of the outer atoms, against 18 from diffraction on TiO2, Al2O3, MgO and ZnO: 64% off on average (our mark is 40%), and 12 are too large in size; 16 of 18 have the right sign. This missed our marks.", "The crystals' ionisation energies in HSE06, one-shot or self-consistent, against 9 from photoemission on oxides and GaN: 7% off on average (our mark is 10%), and 3 are too large in size; the changes between them are 71% off (mark 50%), and 24 of 27 go the right way. This missed our marks.", "A search with twice the effort, from another seed, found a lower form, by over 0.02 J/m², in 0 of 40 bare films that keep their phase. The largest gain was 0.00 J/m², or 0% of their mean surface energy.", "The records give the forms so found, but a film with no such start may have missed as much.", "In PBEsol, Quantum ESPRESSO's energies for each area differ from VASP's by 1.1% on average, in 82 of our bare films.", "On average over the 319 of our bare ZrO2 films that had both, one-shot HSE06 differs from self-consistent HSE06 by 0.2% in the energy for each area, +0.05 eV (+0.6%) in the ionisation energy and +0.12 eV (+2.4%) in the gap."], "doubts": ["Some of these results are doubtful; see the notes after them."], "thickness_at_the_crystal's_density_nm": 1.55, "r²SCAN+rVV10_phase": "Of the 48 bonds that its middle has as cut, it has broken 0, and it has made 0 new. As vectors they lie 0.06 Å from the crystal's, and have 121% of the differences between their lengths. The coordination there is 6.0. So it keeps its phase. It is only metastable, as another film that was found lies 0.44 eV a cell (37 meV per cation) lower in r²SCAN+rVV10, at the same lattice. Of the 48 bonds that that one's middle has as cut, it has broken 6, and it has made 0 new. As vectors they lie 0.87 Å from the crystal's, and have -153% of the differences between their lengths. The coordination there is 6.5. So it has left its phase, as it was cut. Of the compound's crystals that we calculated, each turned and strained to fit, the nearest to its middle is monoclinic (P2₁/c), with the atoms a root-mean-square 0.18 Å off, and the next is non-polar orthorhombic (Pbcn), at 0.29 Å. That is no close fit.", "energies": {"about": "The film's energy over that of its crystal under the same strain, for the area of its two faces, so it's their mean.", "surface_energy_J_per_m2": {"r²SCAN+rVV10": 1.624, "r²SCAN": 1.352, "PBEsol": 1.294, "LDA": 1.595, "one-shot HSE06": 1.176, "HSE06": 1.181, "spread_as_percent_of_the_main_value": 28}, "the_compound's_usual_phase": "monoclinic (P2₁/c)", "the_film's_energy_over_that_phase's_crystal_meV_per_cation": {"r²SCAN+rVV10": 538.0, "r²SCAN": 474.3, "PBEsol": 472.1, "LDA": 557.2, "one-shot HSE06": 457.1, "HSE06": 457.0}, "its_own_crystal's_part_of_that_meV_per_cation": {"r²SCAN+rVV10": 88.1, "r²SCAN": 99.9, "PBEsol": 113.8, "LDA": 115.3, "one-shot HSE06": 131.3, "HSE06": 129.9}}, "r²SCAN+rVV10_stress": {"about": "The film's stress beyond its crystal's, as the mean of its two faces. It's positive where a face would shrink, and x is along the cell's first axis.", "surface_stress_N_per_m": {"xx": -1.52, "yy": -1.51, "xy": -3.91}, "the_crystal's_own_GPa": {"xx": 8.38, "yy": 8.38, "xy": 0.02}}, "levels_eV": {"the_top's_vacuum_over_the_bottom's": {"r²SCAN+rVV10": 0.0, "r²SCAN": 0.0, "PBEsol": 0.0, "LDA": 0.0, "HSE06": 0.0}, "about_the_edges": "Against the vacuum beside each face. The film's own edges are its last filled and first empty levels, wherever in the film they lie. The crystal's edges are those of the bulk, placed by the mean potential at the middle layers' cations, so they leave out surface states and confinement.", "the_film's_own_edges": {"r²SCAN+rVV10": {"top": {"ionisation_energy": 7.46, "electron_affinity": 3.45}, "bottom": {"ionisation_energy": 7.46, "electron_affinity": 3.44}, "gap": 4.01}, "one-shot HSE06": {"top": {"ionisation_energy": 8.23, "electron_affinity": 2.95}, "bottom": {"ionisation_energy": 8.23, "electron_affinity": 2.95}, "gap": 5.28}, "HSE06": {"top": {"ionisation_energy": 8.18, "electron_affinity": 3.06}, "bottom": {"ionisation_energy": 8.18, "electron_affinity": 3.06}, "gap": 5.12}}, "the_crystal's_edges": {"r²SCAN+rVV10": {"top": {"ionisation_energy": 7.85, "electron_affinity": 3.59}, "bottom": {"ionisation_energy": 7.85, "electron_affinity": 3.58}, "gap": 4.27}, "one-shot HSE06": {"top": {"ionisation_energy": 8.58, "electron_affinity": 3.09}, "bottom": {"ionisation_energy": 8.58, "electron_affinity": 3.09}, "gap": 5.49}, "HSE06": {"top": {"ionisation_energy": 8.59, "electron_affinity": 3.19}, "bottom": {"ionisation_energy": 8.59, "electron_affinity": 3.19}, "gap": 5.4}}}, "r²SCAN+rVV10_structure": {"about": "Coordinations are Hoppe's effective ones, with their weighted bond lengths. An anion's charge is Bader's, with its hydrogens'. A face's anions are those down to 1.2 Å under its outer layer of cations.", "space_group_within_0.05_A": "P2_1", "its_cut_leaves_two_like_faces": true, "the_crystal": {"coordination": 6.6, "bond_A": 2.171, "bader_charge_e": 2.69, "anions": ["8 O on 4 cations at 2.25 Å, -1.34 e"]}, "layers_of_cations_from_the_top": {"coordination": [4.7, 5.8, 6.0, 6.0, 5.8, 4.8], "bond_A": [2.052, 2.115, 2.145, 2.145, 2.114, 2.052], "bader_charge_e": [2.6, 2.67, 2.68, 2.68, 2.66, 2.6]}, "spacings_between_them_A": [2.72, 2.6, 2.606, 2.601, 2.725], "their_changes_from_the_crystal's_percent": [5.1, 0.5, 0.7, 0.5, 5.3], "each_face's_anions_and_any_foreign_ones_inside": {"top": ["2 O on 2 cations at 2.03 Å, -1.27 e", "2 O on 3 cations at 2.11 Å, -1.33 e"], "bottom": ["2 O on 2 cations at 2.03 Å, -1.27 e", "2 O on 3 cations at 2.11 Å, -1.33 e"]}, "cell_A": [[5.16, 0.0, 0.0], [0.0, 5.16, 0.0], [0.0, 0.0, 29.0]], "fractional_positions": {"O": "0.6800 0.3297 0.7592; 0.1800 0.8297 0.7592; 0.7021 0.8077 0.6981; 0.2021 0.3076 0.6981; 0.2398 0.7698 0.6667; 0.7398 0.2698 0.6667; 0.7709 0.7376 0.6018; 0.2709 0.2376 0.6018; 0.2724 0.7336 0.5786; 0.7724 0.2336 0.5786; 0.2745 0.2272 0.5111; 0.7745 0.7272 0.5111; 0.2747 0.7256 0.4891; 0.7747 0.2256 0.4891; 0.2670 0.2227 0.4215; 0.7670 0.7227 0.4215; 0.7620 0.2230 0.3983; 0.2620 0.7230 0.3983; 0.7294 0.7561 0.3334; 0.2294 0.2561 0.3334; 0.6902 0.2952 0.3018; 0.1902 0.7952 0.3018; 0.6672 0.8183 0.2408; 0.1672 0.3183 0.2408", "Zr": "0.9218 0.0880 0.7285; 0.4218 0.5880 0.7285; 0.5255 0.9846 0.6347; 0.0255 0.4846 0.6347; 0.0192 0.9817 0.5450; 0.5192 0.4817 0.5450; 0.5230 0.9791 0.4551; 0.0230 0.4791 0.4551; 0.5159 0.4693 0.3655; 0.0159 0.9693 0.3655; 0.4088 0.0766 0.2715; 0.9088 0.5766 0.2715"}}, "notes_on_the_results": {"doubts": ["Any faces with which it leaves its phase are passed over, so its faces needn't be those that it has at other thicknesses.", "No barrier towards the lower film was calculated, so this one may only rest on a shoulder on the way there."]}, "run_times": ["a crystal's r²SCAN+rVV10 relaxation in VASP, with steps from PET-MAD, 11 runs (12 to 24 atoms): 223 to 1,537 s each on 16 vCPUs (AMD EPYC, Intel Xeon).", "a search of the faces with the learned potential PET-MAD, 2 runs (36 atoms): 179 to 277 s each on 16 vCPUs (AMD EPYC).", "a film's r²SCAN+rVV10 relaxation in VASP, with steps from PET-MAD, 2 runs (36 atoms): 696 to 1,572 s each on 16 vCPUs (AMD EPYC, Intel Xeon).", "relaxations with the learned potential PET-MAD, 2 runs (36 atoms): 44 to 49 s each on 8 vCPUs (AMD EPYC, Intel Xeon).", "a film's single points in VASP, in r²SCAN+rVV10, r²SCAN, PBEsol and the LDA, with Bader's charges by critic2 (36 atoms): 535 s on 16 vCPUs (AMD EPYC).", "a film's one-shot HSE06 single point in VASP, after one in r²SCAN+rVV10 (36 atoms): 486 s on 16 vCPUs (AMD EPYC).", "a film's HSE06 single point in VASP, after one in r²SCAN+rVV10 (36 atoms): 2,079 s on 32 vCPUs (AMD EPYC).", "a crystal's single points in VASP, in r²SCAN+rVV10, r²SCAN, PBEsol and the LDA, with Bader's charges by critic2, 2 runs (12 atoms): 151 to 170 s each on 8 vCPUs (AMD EPYC, Intel Xeon).", "a crystal's one-shot HSE06 single point in VASP, after one in r²SCAN+rVV10, 4 runs (12 atoms): 97 to 197 s each on 8 vCPUs (AMD EPYC, Intel Xeon).", "a crystal's HSE06 single point in VASP, after one in r²SCAN+rVV10, 2 runs (12 atoms): 714 to 853 s each on 16 vCPUs (AMD EPYC).", "a crystal's single points in VASP, in r²SCAN+rVV10, r²SCAN, PBEsol and the LDA, with Bader's charges by critic2, 2 runs (12 atoms): 155 to 179 s each on 16 vCPUs (AMD EPYC).", "a crystal's HSE06 single point in VASP, after one in r²SCAN+rVV10, 2 runs (12 atoms): 952 to 1,148 s each on 32 vCPUs (AMD EPYC).", "a crystal's r²SCAN+rVV10 relaxation in VASP, with steps from PET-MAD, 2 runs (12 atoms): 330 to 446 s each on 8 vCPUs (Intel Xeon)."]}